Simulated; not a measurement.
{"formula": "VWMo6", "space_group": "Cmmm", "property": "electric field gradients and quadrupole couplings", "method": {"name": "r²SCAN", "program": "dft", "known_error": "In our tests on 74 crystals, 83 quadrupole couplings of various elements lay typically 10% from the measured ones, and within 25% four times in five, though small ones can be far off."}, "notes": ["The gradients are for atoms at rest. Vzz is the tensor's principal value of largest size. A coupling is the size of eQVzz/h, for the isotope's tabulated quadrupole moment Q (Stone, IAEA, INDC(NDS)-0833, 2021). A site's number counts its element's sites in the structure's order.", "Spin–orbit coupling is left out, which can move the gradients at and beside W. In our tests it moved some heavy elements' by next to nothing, and Bi's in Bi₂Se₃ by over half.", "We haven't compared a gradient at W with measurement, so the known error doesn't cover it."], "caution": "Some of these results are doubtful; see the notes after them.", "structure": {"cell": {"a": 6.268, "b": 8.863, "c": 4.427}, "sites": [["V", "2a", 0, 0, 0], ["W", "2b", 0.5, 0, 0], ["Mo", "4e", 0.25, 0.25, 0], ["Mo", "4h", 0.2473, 0, 0.5], ["Mo", "4j", 0, 0.2487, 0.5]], "relaxed_in": "r²SCAN", "starting_structure": "a calculated one from the Alexandria database"}, "values": {"sites": {"V": {"Vzz_1e21_V_per_m2": -0.09, "asymmetry": 0.8, "Vzz_axis": "along a", "isotope": "51V", "quadrupole_coupling_size_MHz": 0.116, "highest_NQR_line_MHz": 0.023}, "W": {"Vzz_1e21_V_per_m2": -1.67, "asymmetry": 0.25}, "Mo1": {"Vzz_1e21_V_per_m2": -1.4, "asymmetry": 0.24, "isotope": "95Mo", "quadrupole_coupling_size_MHz": 0.744, "highest_NQR_line_MHz": 0.221}, "Mo2": {"Vzz_1e21_V_per_m2": -0.54, "asymmetry": 0.89, "isotope": "95Mo", "quadrupole_coupling_size_MHz": 0.285, "highest_NQR_line_MHz": 0.077}, "Mo3": {"Vzz_1e21_V_per_m2": 0.43, "asymmetry": 0.08, "isotope": "95Mo", "quadrupole_coupling_size_MHz": 0.227, "highest_NQR_line_MHz": 0.068}}}, "ground_state": {"method": "r²SCAN", "program": "dft", "energy_above_hull_meV_per_atom": 2, "magnetic_order": "none"}, "notes_on_the_results": {"notes": ["At V, a coarser mesh of k-points changes the gradient by 34%.", "By Löwdin's projections, V's d orbitals hold 3.84 electrons, and dxy + dx²−y² − (dxz + dyz)/2 − dz² is +0.01, with z along the axis of Vzz. These counts move charge from anions to cations, so they compare only between sites with like neighbours, and to about 0.03 electron. A positive imbalance makes Vzz more positive, but uneven p orbitals, which aren't counted, often outweigh it.", "At W, Mo1, Mo2 and Mo3, a coarser mesh of k-points may change the gradient by up to a quarter, or by 0.04 × 10²¹ V/m² where it is small.", "Where the asymmetry is near 1, Vzz's sign and axis say little."]}, "run_times": {"this_property": ["r²SCAN single point with electric field gradients, 2 runs (8 atoms): 14 s (1,600 k-points) and 25 s (3,380 k-points) on 16 vCPUs (AMD EPYC).", "r²SCAN single point (8 atoms, 720 k-points): 35 s on 4 vCPUs (AMD EPYC).", "Together these used 13 vCPU-minutes."]}}